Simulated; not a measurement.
{"formula": "BaLaAuTe2S", "space_group": "Cmcm", "property": "Bader charges", "method": {"name": "r²SCAN+rVV10, with Bader's analysis of the density", "program": "our DFT code", "known_error": "In our tests on over 100 crystals, our DFT code's and VASP's mean charges of an element differed by 0.01 e in the median, and by about 0.3 e at most, in perchlorates, where our DFT code's match a calculation with all the electrons."}, "notes": ["A Bader charge is not an oxidation state: in a salt it's usually smaller, and in an alloy it also counts how the atoms share the space.", "Our own script averages the atoms' charges, and gives any maximum of the density on a bond between two like atoms of a non-metal or metalloid to those atoms.", "The values leave out spin–orbit coupling.", "The remaining notes are on the crystal's structure and ground state.", "Without spin–orbit coupling, a narrow gap in r²SCAN+rVV10 of a compound of Sb, Te, Hg or Tl can be too wide as well as too narrow."], "values": {"mean_charges_e": {"Ba": 1.43, "La": 1.78, "Au": -0.26, "Te": -0.95, "S": -1.05}, "mean_basin_volumes_Å3": {"Ba": 27.4, "La": 21.8, "Au": 25.3, "Te": 40.4, "S": 26.6}}, "structure": {"cell": {"a": 4.458, "b": 14.866, "c": 10.985}, "sites": [["Ba", "4c", 0, 0.2761, 0.25], ["La", "4a", 0, 0, 0], ["Au", "4c", 0, 0.5256, 0.25], ["Te", "8f", 0, 0.3507, 0.5624], ["S", "4c", 0, 0.931, 0.25]], "relaxed_in": "r²SCAN+rVV10", "starting_structure": "a calculated one from the Open Quantum Materials Database"}, "ground_state": {"method": "r²SCAN+rVV10", "program": "our DFT code", "energy_above_hull_meV_per_atom": 52, "magnetic_order": "none"}, "run_times": {"this_property": ["Our DFT code, r²SCAN+rVV10 single point with Bader charges (12 atoms, 120 k-points): 40 s on 4 vCPUs (AMD EPYC)."]}}